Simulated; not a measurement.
{"formula": "V3S", "space_group": "I-42m", "property": "surface energy and work function", "of": {"face": "(1 0 1)", "terminations": ["half a plane of S, with V at 0.16 Å beneath it as cut", "half a plane of S, with V at 0.16 Å beneath it as cut"]}, "method": {"name": "r²SCAN on a slab", "program": "dft", "known_error": "In our r²SCAN tests, work functions were 0.2 eV too low on average and up to 0.7 (37 faces of 16 crystals), and five elements' mean surface energies within 21% of measurement; compounds' are untested."}, "notes": ["The surface stress is rough: in our test on one face of a metal, it went from 0.8 to 1.9 N/m with the mesh and the thickness.", "The cut leaves half of one plane on each side, and a face that ends in a whole plane can have very different values.", "The cut breaks 42.8 V–V (2.62 to 3.07 Å) and 28.6 V–S (2.32 to 2.40 Å) bonds per nm², for the two new faces together.", "The slab's two sides end in the same planes, but their atoms may lie differently, so its energy and stress are their means, and any pair of numbers has one for each.", "The slab is bare and stoichiometric. A learned potential (PET-OMat) chose its cut and starting positions, from which r²SCAN relaxed it, with its middle held. A reconstruction may have been missed, and no other thickness was tried.", "The remaining notes are on the crystal's structure and ground state.", "A real form can lie above another if it is made at high pressure or temperature. DFT can also misrank two forms, as r²SCAN puts rutile above anatase, and hcp Co above bcc."], "structure": {"cell": {"a": 9.399, "c": 4.523}, "sites": [["V", "8f", 0.3578, 0, 0], ["V", "8i", 0.0914, 0.0914, 0.2381], ["V", "8i", 0.2001, 0.2001, 0.7403], ["S", "8g", 0.2882, 0, 0.5]], "relaxed_in": "r²SCAN", "starting_structure": "a measured one from the Crystallography Open Database", "slab": {"atoms": 96, "thickness_A": 12.2, "surface_cell": {"a": 7.02, "b": 14.04, "gamma": 96.0}}}, "values": {"mean_surface_energy_J_per_m2": 2.08, "work_function_eV": [3.76, 3.8], "mean_tensile_surface_stress_averaged_over_directions_N_per_m": 3.1, "outer_atoms_move_out_from_slab_middle_A": [{"S": {"least": -0.17, "greatest": 0.06}}, {"S": {"least": -0.2, "greatest": 0.0}}]}, "ground_state": {"method": "r²SCAN", "program": "dft", "energy_above_hull_meV_per_atom": 43, "magnetic_order": "none"}, "notes_on_the_results": {"notes": ["Relaxing forms new V–V bonds of 1.90 Å in place of severed ones.", "Another cut of this face gives 2.06 J/m², as the mean of its two sides.", "Another cut of this face gives 2.09 J/m².", "The remaining notes are on the crystal's structure and ground state.", "Another structure of this formula, one from the Materials Project in space group P4_2/nbc, lies 12 meV per atom below the crystal."]}, "run_times": {"this_property": ["The learned potential PET-OMat, first guess at the structure, which DFT may not use (16 atoms): 14 s on 4 vCPUs (AMD EPYC).", "The learned potential PET-OMat, screening and relaxations of candidate slabs, 3 runs (at most 112 atoms): from 3.5 min (1 face) to 7.2 min (13 faces) on 16 vCPUs (AMD EPYC), summing to 15 min.", "r²SCAN relaxation in a fixed cell, 5 runs (cell with vacuum): from 83 s (32 atoms, 64 k-points, 6 steps) to 12 min (96 atoms, 16 k-points, 12 steps) on 16 vCPUs (AMD EPYC), summing to 33 min.", "r²SCAN single point, 10 runs: from 56 s (16 atoms, 1,024 k-points) to 4.3 min (96 atoms, 36 k-points, cell with vacuum) on 16 vCPUs (AMD EPYC), summing to 20 min.", "Together these used 18 vCPU-hours.", "These runs were for 5 cuts of its faces together."]}}